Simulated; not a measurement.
{"formula": "SrMgPdGa", "space_group": "R3m", "property": "optical response and colour of a metal", "method": {"name": "r²SCAN", "program": "dft", "known_error": "In our tests on 21 metals, its reflectance near 633 nm missed the measured one by 4 percentage points in the median, but by 19 to 28 in copper, TiN and AuAl₂, and in an earlier test by 38 in VN."}, "notes": ["The spectrum is that of independent particles, without local fields or spin–orbit coupling. The free electrons' damping isn't calculated, but taken as 0.1 eV. The transitions between bands are smeared by 0.1 eV, and their lifetimes, which would smooth peaks and dips, are left out.", "A reflectance is a flat surface's at normal incidence, and the colour is that of its mirror reflection in daylight. They and ε are means over polarisations. The film is free-standing and has that mean ε, and the sunlight is AM1.5G. The sphere is far smaller than the wavelength, and a value for a range is a mean over photon energy.", "These are the figures of the magnetic order that is given, and can change much with that order. The plasma energy and colour can be far off if the moments are false.", "The lowest plasmon is taken as the first energy at which ε₁ rises through zero with an ε₂ under 2, or under 5 if that zero is sharp. The strongest peak of energy loss can lie far higher. Over 8 eV ε₁ often grazes zero, so the plasmon can be many eV wide, and another zero could have counted. Its energy hasn't been tested against measurement."], "caution": "The crystal's structure or ground state is in some doubt; see the notes after the results.", "values": {"unscreened_plasma_energy_of_free_electrons_eV": 4.49, "least_unscreened_plasma_energy_over_polarisations_eV": 2.44, "polarisation_of_plasmon_and_onset": "across c", "lowest_plasmon_eV": 10.66, "interband_onset_eV": null, "reflectance_percent": {"450 nm": 47, "550 nm": 60, "633 nm": 60, "650 nm": 61}, "permittivity_at_633_nm": {"ε1": -7.3, "ε2": 10}, "interband_ε2": {"0.5 eV": 23, "0.75 eV": 36, "1 eV": 31, "1.25 eV": 29, "1.5 eV": 15, "2 eV": 9.9, "3 eV": 4.8, "5 eV": 4.7}, "plasmonic_quality_−ε1/ε2_at_633_nm": 0.71, "colour_CIELAB": {"L*": 82, "a*": -6, "b*": 12, "C*": 13}, "sunlight_absorbed_by_an_opaque_piece_percent": 38, "daylight_through_a_10_nm_film_percent": 45, "width_of_hyperbolic_range_eV": 0.0, "absorption_of_a_small_sphere_in_water_um2_per_um3": {"400 to 700 nm": 37, "700 to 1350 nm": 5.8}, "mean_interband_ε2_from_800_to_2500_nm": 29}, "structure": {"cell": {"a": 4.571, "c": 16.447}, "sites": [["Sr", "3a", 0, 0, 0], ["Mg", "3a", 0, 0, 0.4871], ["Pd", "3a", 0, 0, 0.8167], ["Ga", "3a", 0, 0, 0.1965]], "relaxed_in": "r²SCAN", "starting_structure": "a calculated one from the Alexandria database"}, "ground_state": {"method": "r²SCAN", "program": "dft", "energy_above_hull_meV_per_atom": 70, "magnetic_order": "ferromagnetic"}, "notes_on_the_results": {"notes": ["The free electrons' plasma energy is 4.49 eV (5.2 across c and 2.4 along c). The plasmon is given for light polarised across c, where the crystal conducts best. That polarisation's ε₁ first rises through zero at 3.27 eV, but with an ε₂ of 5.5 that is too damped to count as a plasmon. The lowest zero that is sharp, or has little loss, is the plasmon at 10.66 eV.", "Up to 8 eV, the mean ε₂ of the transitions between bands has local peaks of 36 at 0.8 eV, 7.1 at 3.6 eV and 4.6 at 5.2 eV. For light polarised across c, the ε₂ of the transitions between bands is already over 1 at 0.3 eV, the lowest energy that is looked at, so no onset is given. A clear window, in which it stays under 1 just above the plasmon, is looked for only where the plasmon lies under 5 eV.", "At 633 nm, by axis, ε is −9.7 + 11i across c and −2.4 + 8.6i along c. Depending on the polarisation, it reflects 67% across c and 47% along c, a contrast of 20 points.", "Between 0.5 and 5 eV, a small sphere of it in water absorbs with its most prominent peak at 2.73 eV, where its cross-section for each volume is 78 μm² per μm³ and ε is −3.5 + 2.9i for the polarisation that absorbs most. The sphere's plasmon needs ε₁ near −3.5 and a small ε₂.", "From 3.30 eV to 4.18 eV, ε₁ is negative for one polarisation and positive for another, and that is the widest of several such stretches. But to count as hyperbolic it has to be larger in size than ε₂ in both, and no such range is 0.05 eV wide. Within that stretch it comes nearest at 4.00 eV, where ε is −2.6 + 5.8i across c and 1.5 + 5.7i along c.", "The remaining notes are on the crystal's structure and ground state.", "DFT often gives a metal weak moments that the real one lacks, so this one's may not be real."]}, "run_times": {"this_property": ["r²SCAN single point with independent-particle optics (4 atoms, 2,560 k-points, 65 bands, k·p interpolation between the k-points, spin-polarised): 60 s on 16 vCPUs (AMD EPYC)."]}}